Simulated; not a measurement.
{"title": "Sn in place of Si, by its depth in H-covered Si(001)-2×1, strained by +1.5% in its plane", "sort": "surface segregation", "process": "epitaxy on Si from the vapour, or its doping, pretreatment or contamination", "equation": "Sn (deep) + Si (shallow) → Sn (shallow) + Si (deep)", "surface": "H-covered Si(001)-2×1, strained by +1.5% in its plane: rows of dimers, eight to a cell. Each dangling bond bears H.", "series": [{"series": "surface segregation, as the dopant changes (crystal: Si; face: (001)-2×1; cover: H; strain: strained by +1.5% in its plane)", "what_changes": "the dopant", "here": "Sn"}, {"series": "surface segregation, as the strain changes (dopant: Sn; crystal: Si; face: (001)-2×1; cover: H)", "what_changes": "the strain", "here": "strained by +1.5% in its plane"}, {"series": "surface segregation, as the cover changes (dopant: Sn; crystal: Si; face: (001)-2×1; strain: strained by +1.5% in its plane)", "what_changes": "the cover", "here": "H"}], "method": {"slab": "The slab has 14 atomic layers, and was built, before its strain, at the bulk's r²SCAN+rVV10 lattice constants. Its lowest two layers are held, as is the underside's ending of H. The top's reconstruction and cover were chosen, and weren't tested against others. The dopant was relaxed from the lattice's sites. No other form, such as an interstitial, was searched for. For this record DFT relaxed all but the 64 held atoms of the slab's 272 (SnSi₂₂₃H₄₈), in a periodic cell of 15.61 by 15.61 Å at 90° (2.44 nm²) that is 32.5 Å high. Any DFT that went into making the slab beforehand, as for its lattice constants, was done in our DFT code, another plane-wave PAW code.", "dft": "Plane-wave PAW DFT in VASP 6.6.1, with a cutoff of 500 eV, the single k-point (0.25, 0.25), Gaussian smearing of 0.02 eV and a dipole correction. The PAW datasets are VASP's H_GW, Si and Sn_d, whose projectors are applied in real space on slabs. Structures were converged on r²SCAN+rVV10's own forces, to 0.03 eV/Å unless a doubt says otherwise, by our optimiser, in which a learned potential only chooses the next point. Each energy is then a single point from a fresh start, with its total moment held at a whole number. Where a closed shell on a slab had orbitals that polarise easily, or a narrow gap, a start with opposed moments was tried too, and a triplet if that won, if the gap was narrow or, in r²SCAN+rVV10, if one atom had filled and empty levels close together. A molecule with a small gap was tried at other total moments. Other methods began from r²SCAN+rVV10's moments, and on a slab kept an open shell's total. The lowest state is given, and that search can miss a lower one. The values in HSE06-D3(BJ), rev-vdW-DF2 and RPBE are such single points on r²SCAN+rVV10's structures, and not those methods' own minima or saddles. RPBE has no dispersion term, so can put a state that dispersion binds, as it does a large adsorbed molecule, far too high. Short launches in RPBE start each run, seed its spins, and print the charges of r²SCAN+rVV10's orbitals, which they then hold still. Their energies and forces, of which VASP can warn, aren't used.", "search": "Each slab was relaxed by DFT from the built lattice, with no search for rebuilt forms, so a lower form may exist."}, "known_errors": ["This sort of step missed our check against measurements. Against 6 measured segregation enthalpies on Si(001) and Ge(001), r²SCAN+rVV10 was off by 0.29 eV on average (53% of their mean size), and too low in 4. On the same structures the error was 0.30 eV (53%) in HSE06-D3(BJ), 0.26 eV (47%) in rev-vdW-DF2, 0.28 eV (51%) in RPBE. Of 9 differences over 0.3 eV between those cases, r²SCAN+rVV10 had the right sign in 8, and was off by 0.39 eV (72%) on average. The references are all one laboratory's, from growth that may not have reached equilibrium, and no compound was checked. These checks, and any counts of repeated searches, are from calculations in our DFT code, another code. On our DFT code's structures for 81 cases, VASP's barriers and energies differed from that code's by a mean 0.016 eV in r²SCAN+rVV10 (1.4% of their mean size), by 0.009 eV or less in HSE06-D3(BJ) and RPBE (under 1%), and by 0.031 eV in rev-vdW-DF2 (3%). In the 38 quickest of 64 cases that were repeated whole, r²SCAN+rVV10's values differed by a median 0.013 eV (1%). But three of those searches ended with another path or site, and had values up to fourfold, or 1.5 eV, apart.", "In our DFT code, a finer k-mesh moved barriers and reaction energies by under 0.01 eV on average (under 1%), and by 0.17 eV at most.", "Segregation energies can depend more on the k-mesh than that average, where the dopant gives a carrier. A dopant can also give its carrier to the surface's own states, and its energy then needn't have levelled off by the deep reference's layer. Those tests were in our DFT code.", "Energies are electronic ones, extrapolated to no smearing, with no zero-point, thermal or entropy terms and no spin–orbit coupling. They hold for this slab and coverage, and the slab's size wasn't varied for this case."], "values": [{"quantity": "segregation energy to the top atomic layer", "definition": "The neutral slab's energy with the Sn atom there, less that with it in the ninth atomic layer, so it's negative where the shallower site is favoured. There is one Sn atom to 244 Å² of the face, so neither state is the dilute bulk's. In a covered site the Sn atom starts bonded to that site's H.", "eV": {"r²SCAN+rVV10": -0.08, "HSE06-D3(BJ)": -0.06, "rev-vdW-DF2": -0.1, "RPBE": -0.09}, "agreement": "The slab's 3 methods with dispersion agree on the sign, and span 0.04 eV. RPBE, without dispersion, has the same sign as r²SCAN+rVV10."}, {"quantity": "segregation energy to the second atomic layer", "definition": "As for the value before, at this site.", "eV": {"r²SCAN+rVV10": -0.19, "HSE06-D3(BJ)": -0.16, "rev-vdW-DF2": -0.19, "RPBE": -0.17}, "agreement": "The slab's 3 methods with dispersion agree on the sign, and span 0.03 eV, or 16% of r²SCAN+rVV10's value. RPBE, without dispersion, has the same sign as r²SCAN+rVV10."}, {"quantity": "segregation energy to the third atomic layer (between the dimer rows)", "definition": "As for the value before, at this site.", "eV": {"r²SCAN+rVV10": -0.31, "HSE06-D3(BJ)": -0.31, "rev-vdW-DF2": -0.28, "RPBE": -0.28}, "agreement": "The slab's 3 methods with dispersion agree on the sign, and span 0.03 eV, or 10% of r²SCAN+rVV10's value. RPBE, without dispersion, has the same sign as r²SCAN+rVV10."}, {"quantity": "segregation energy to the third atomic layer (under a dimer row)", "definition": "As for the value before, at this site.", "eV": {"r²SCAN+rVV10": 0.12, "HSE06-D3(BJ)": 0.15, "rev-vdW-DF2": 0.1, "RPBE": 0.11}, "agreement": "The slab's 3 methods with dispersion agree on the sign, and span 0.05 eV, or 42% of r²SCAN+rVV10's value. RPBE, without dispersion, has the same sign as r²SCAN+rVV10."}, {"quantity": "segregation energy to the fourth atomic layer (between the dimer rows)", "definition": "As for the value before, at this site.", "eV": {"r²SCAN+rVV10": -0.22, "HSE06-D3(BJ)": -0.21, "rev-vdW-DF2": -0.2, "RPBE": -0.2}, "agreement": "The slab's 3 methods with dispersion agree on the sign, and span 0.02 eV, or 9% of r²SCAN+rVV10's value. RPBE, without dispersion, has the same sign as r²SCAN+rVV10."}, {"quantity": "segregation energy to the fourth atomic layer (under a dimer row)", "definition": "As for the value before, at this site.", "eV": {"r²SCAN+rVV10": 0.17, "HSE06-D3(BJ)": 0.17, "rev-vdW-DF2": 0.16, "RPBE": 0.17}, "agreement": "The slab's 3 methods with dispersion agree on the sign, and span 0.01 eV, or 6% of r²SCAN+rVV10's value. RPBE, without dispersion, has the same sign as r²SCAN+rVV10."}, {"quantity": "segregation energy to the sixth atomic layer", "definition": "As for the value before, at this site.", "eV": {"r²SCAN+rVV10": -0.01, "HSE06-D3(BJ)": -0.02, "rev-vdW-DF2": -0.01, "RPBE": 0.0}, "agreement": "The slab's 3 methods with dispersion agree on the sign, and span 0.01 eV."}], "notes": ["HSE06-D3(BJ)'s exact exchange is on VASP's coarser grid (PRECFOCK = Fast). "], "states": {"about": "All of these are r²SCAN+rVV10's, unless a key names another method. An atom's number is its place in the cell, and a bonded neighbour is any atom within about 1.3 times the sum of the covalent radii, which at a saddle can be a mere contact. A slab's gap and edges are those of the whole thin slab at its k-points, surface states and underside included, so they aren't the material's own. Those points omit Γ, so they can overstate even the slab's gap, and serve only to compare states. The dipole is the whole cell's, and is positive where its positive end is on top. Bader's charges are left out where their basins were doubtful, and on a slab with covalent bonds between like atoms, where their signs can mislead. Hirshfeld's are on another scale, and are usually several times smaller. ", "each": [{"state": "Sn in the top atomic layer", "formula": "SnSi₂₂₃H₄₈", "forms_relaxed_by_dft": 1, "bonded_neighbours_Å": {"Sn11": "H271 1.72, Si23 2.58, Si27 2.58, Si12 2.63"}, "hirshfeld_charges_e": {"Sn11": 0.16}, "gap_eV": {"r²SCAN+rVV10": 1.27, "HSE06-D3(BJ)": 1.68}, "band_edges_from_the_vacuum_eV": {"r²SCAN+rVV10": {"highest_filled": -5.0, "lowest_empty": -3.74}, "HSE06-D3(BJ)": {"highest_filled": -5.23, "lowest_empty": -3.55}}, "dipole_e_Å": 0.18, "positions_Å": "Sn11 8.52 7.80 24.51; Si12 11.15 7.80 24.32; Si23 7.89 5.75 23.06; Si27 7.89 9.85 23.06; H271 7.91 7.80 26.11"}, {"state": "Sn in the second atomic layer", "formula": "SnSi₂₂₃H₄₈", "forms_relaxed_by_dft": 1, "bonded_neighbours_Å": {"Sn23": "Si11 2.57, Si7 2.57, Si38 2.58, Si39 2.59"}, "hirshfeld_charges_e": {"Sn23": 0.08}, "gap_eV": {"r²SCAN+rVV10": 1.27, "HSE06-D3(BJ)": 1.69}, "band_edges_from_the_vacuum_eV": {"r²SCAN+rVV10": {"highest_filled": -5.0, "lowest_empty": -3.73}, "HSE06-D3(BJ)": {"highest_filled": -5.22, "lowest_empty": -3.54}}, "dipole_e_Å": 0.19, "positions_Å": "Si7 8.64 3.71 24.44; Si11 8.64 7.99 24.44; Sn23 7.84 5.85 23.26; Si38 5.70 5.85 21.81; Si39 9.81 5.85 21.57"}, {"state": "Sn in the third atomic layer (between the dimer rows)", "formula": "SnSi₂₂₃H₄₈", "forms_relaxed_by_dft": 1, "bonded_neighbours_Å": {"Sn38": "Si23 2.57, Si22 2.57, Si58 2.58, Si54 2.58"}, "hirshfeld_charges_e": {"Sn38": 0.09}, "gap_eV": {"r²SCAN+rVV10": 1.27, "HSE06-D3(BJ)": 1.69}, "band_edges_from_the_vacuum_eV": {"r²SCAN+rVV10": {"highest_filled": -5.0, "lowest_empty": -3.72}, "HSE06-D3(BJ)": {"highest_filled": -5.22, "lowest_empty": -3.54}}, "dipole_e_Å": 0.19, "positions_Å": "Si22 3.62 5.85 23.22; Si23 8.09 5.85 23.22; Sn38 5.85 5.85 21.95; Si54 5.85 3.78 20.42; Si58 5.85 7.92 20.42"}, {"state": "Sn in the third atomic layer (under a dimer row)", "formula": "SnSi₂₂₃H₄₈", "forms_relaxed_by_dft": 1, "bonded_neighbours_Å": {"Sn39": "Si59 2.53, Si55 2.53, Si24 2.57, Si23 2.57"}, "hirshfeld_charges_e": {"Sn39": 0.08}, "gap_eV": {"r²SCAN+rVV10": 1.28, "HSE06-D3(BJ)": 1.69}, "band_edges_from_the_vacuum_eV": {"r²SCAN+rVV10": {"highest_filled": -5.02, "lowest_empty": -3.74}, "HSE06-D3(BJ)": {"highest_filled": -5.24, "lowest_empty": -3.54}}, "dipole_e_Å": 0.16, "positions_Å": "Si23 7.80 5.85 23.27; Si24 11.71 5.85 23.27; Sn39 9.75 5.85 21.61; Si55 9.75 3.76 20.19; Si59 9.75 7.94 20.19"}, {"state": "Sn in the fourth atomic layer (between the dimer rows)", "formula": "SnSi₂₂₃H₄₈", "forms_relaxed_by_dft": 1, "bonded_neighbours_Å": {"Sn58": "Si74 2.57, Si75 2.57, Si38 2.57, Si42 2.57"}, "hirshfeld_charges_e": {"Sn58": 0.09}, "gap_eV": {"r²SCAN+rVV10": 1.28, "HSE06-D3(BJ)": 1.69}, "band_edges_from_the_vacuum_eV": {"r²SCAN+rVV10": {"highest_filled": -5.0, "lowest_empty": -3.72}, "HSE06-D3(BJ)": {"highest_filled": -5.22, "lowest_empty": -3.52}}, "dipole_e_Å": 0.18, "positions_Å": "Si38 5.85 5.71 22.00; Si42 5.85 9.90 22.00; Sn58 5.85 7.80 20.52; Si74 3.82 7.80 18.95; Si75 7.88 7.80 18.95"}, {"state": "Sn in the fourth atomic layer (under a dimer row)", "formula": "SnSi₂₂₃H₄₈", "forms_relaxed_by_dft": 1, "bonded_neighbours_Å": {"Sn59": "Si43 2.52, Si39 2.52, Si76 2.52, Si75 2.53"}, "hirshfeld_charges_e": {"Sn59": 0.07}, "gap_eV": {"r²SCAN+rVV10": 1.28, "HSE06-D3(BJ)": 1.69}, "band_edges_from_the_vacuum_eV": {"r²SCAN+rVV10": {"highest_filled": -5.01, "lowest_empty": -3.73}, "HSE06-D3(BJ)": {"highest_filled": -5.22, "lowest_empty": -3.53}}, "dipole_e_Å": 0.17, "positions_Å": "Si39 9.75 5.71 21.68; Si43 9.75 9.90 21.68; Sn59 9.75 7.81 20.27; Si75 7.60 7.80 18.95; Si76 11.91 7.80 18.95"}, {"state": "Sn in the sixth atomic layer", "formula": "SnSi₂₂₃H₄₈", "forms_relaxed_by_dft": 1, "bonded_neighbours_Å": {"Sn87": "Si102 2.53, Si75 2.54, Si71 2.54, Si103 2.55"}, "hirshfeld_charges_e": {"Sn87": 0.08}, "gap_eV": {"r²SCAN+rVV10": 1.28, "HSE06-D3(BJ)": 1.69}, "band_edges_from_the_vacuum_eV": {"r²SCAN+rVV10": {"highest_filled": -5.0, "lowest_empty": -3.72}, "HSE06-D3(BJ)": {"highest_filled": -5.23, "lowest_empty": -3.53}}, "dipole_e_Å": 0.18, "positions_Å": "Si71 7.75 3.76 19.15; Si75 7.75 7.95 19.15; Sn87 7.77 5.85 17.71; Si102 5.71 5.85 16.22; Si103 9.89 5.85 16.30"}, {"state": "Sn in the ninth atomic layer", "formula": "SnSi₂₂₃H₄₈", "forms_relaxed_by_dft": 1, "bonded_neighbours_Å": {"Sn139": "Si122 2.54, Si155 2.54, Si151 2.54, Si123 2.55"}, "hirshfeld_charges_e": {"Sn139": 0.08}, "gap_eV": {"r²SCAN+rVV10": 1.28, "HSE06-D3(BJ)": 1.69}, "band_edges_from_the_vacuum_eV": {"r²SCAN+rVV10": {"highest_filled": -5.0, "lowest_empty": -3.73}, "HSE06-D3(BJ)": {"highest_filled": -5.22, "lowest_empty": -3.53}}, "dipole_e_Å": 0.18, "positions_Å": "Si122 5.71 7.80 15.10; Si123 9.90 7.80 15.16; Sn139 7.82 7.80 13.69; Si151 7.81 5.72 12.24; Si155 7.81 9.89 12.24"}]}, "run_times": ["r²SCAN+rVV10 relaxation in VASP, with the learned potential PET-MAD choosing the steps, 8 runs (272 atoms): 1,313 to 4,566 s each on 32 vCPUs (AMD EPYC, Intel Xeon).", "r²SCAN+rVV10 single point in VASP, after a rough start in RPBE, 8 runs (272 atoms): 1,210 to 2,319 s each on 32 vCPUs (AMD EPYC, Intel Xeon).", "rev-vdW-DF2 single point in VASP, after a rough start in RPBE, 8 runs (272 atoms): 437 to 845 s each on 32 vCPUs (AMD EPYC, Intel Xeon).", "RPBE single point in VASP, after a rough start in RPBE, 8 runs (272 atoms): 469 to 898 s each on 32 vCPUs (AMD EPYC, Intel Xeon).", "HSE06-D3(BJ) single point in VASP, after a rough start in RPBE, 8 runs (272 atoms): 3,932 to 14,332 s each on 32 vCPUs (AMD EPYC, Intel Xeon)."]}